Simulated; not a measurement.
{"formula": "ScHfSb", "space_group": "P4/nmm", "property": "relaxed structure and formation energy", "method": {"name": "r²SCAN", "program": "dft", "known_error": "On compounds other than oxides and halides in our tests, it missed measured formation enthalpies by 0.06 eV per atom and volumes by 1.6% on average. Its competing phases and elements may have used any of our builds. Put on one zero, their energies agreed within 0.13 meV per atom in nine of ten, but about one magnetic run in fifty ended in another state."}, "notes": ["A learned potential took the relaxation's first steps, and DFT finished it. No distortion of lower symmetry was looked for, except any that an order of spins or orbitals brings, so the crystal may be unstable against one.", "The values with spin–orbit coupling rest on a further run, with no atom moved. All the others leave it out.", "The hull is built from a list of measured and predicted phases of these elements, in the same method. Most of those were relaxed by a learned potential and then loosely by DFT, which in a few left the potential's cell as it was.", "In our tests the cohesive energies of 22 transition metals missed by 0.4 eV per atom on average, and a compound carries its elements' errors in proportion.", "The states at the Fermi level are averaged over about 0.1 eV.", "The formation energy is relative to hcp Sc (ferromagnetic in r²SCAN, unlike the real metal; the moments lower that metal by about 40 meV per Sc atom), hcp Hf and rhombohedral Sb.", "Our list of phases has no other structure of this formula, so none was compared."], "structure": {"origin_choice": 2, "cell": {"a": 4.199, "c": 7.769}, "sites": [["Sc", "2c", 0.25, 0.25, 0.3412], ["Hf", "2a", 0.75, 0.25, 0], ["Sb", "2c", 0.25, 0.25, 0.7203]], "relaxed_in": "r²SCAN", "before_relaxation": {"source": "a calculated one from the Alexandria database", "space_group": "P4/nmm", "origin_choice": 2, "cell": {"a": 4.207, "c": 7.795}, "sites": [["Sc", "2c", 0.25, 0.25, 0.3413], ["Hf", "2a", 0.75, 0.25, 0], ["Sb", "2c", 0.25, 0.25, 0.7196]]}}, "values": {"formation_energy_eV_per_atom": -0.756, "energy_above_hull_meV_per_atom": 18, "cohesive_energy_eV_per_atom": 5.07, "band_gap_eV": 0.0, "states_at_fermi_level_per_eV_per_atom": 0.82, "unenhanced_sommerfeld_coefficient_mJ_per_K2_per_mol_of_atoms": 1.94, "density_g_per_cm3": 8.37, "volume_Å3_per_atom": 22.83, "magnetic_order": "none", "formation_energy_with_spin_orbit_eV_per_atom": -0.754, "band_gap_with_spin_orbit_eV": 0.0, "states_at_fermi_level_with_spin_orbit_per_eV_per_atom": 0.82, "dimensions_of_bonding": 3, "is_polar": false, "nearest_neighbours_Å": {"Sc–Sb": 2.95, "Hf–Hf": 2.97}, "neighbours": {"Sc": "5 Sb (1 at 2.95 and 4 at 3.01 Å) and 4 Hf at 3.38 Å", "Hf": "4 Hf at 2.97 Å, 4 Sb at 3.02 Å and 4 Sc at 3.38 Å [cuboctahedron]", "Sb": "5 Sc (1 at 2.95 and 4 at 3.01 Å) and 4 Hf at 3.02 Å"}, "shortest_distances_of_other_pairs_Å": {"Sc–Sc": 3.86}, "lowest_mixture_of_other_formulas": [{"formula": "ScHf2Sb", "space_group": "Cmcm", "share_of_atoms": 0.667, "formation_energy_eV_per_atom": -0.601, "structure_is_from": "Alexandria"}, {"formula": "ScSb", "space_group": "Fm-3m", "share_of_atoms": 0.333, "formation_energy_eV_per_atom": -1.121, "structure_is_from": "the Materials Project"}], "energy_above_that_mixture_meV_per_atom": 18}, "notes_on_the_results": {"notes": ["The relaxed crystal is itself among the listed phases, one from Alexandria.", "No lower state came from starting with parallel or opposed spins."]}, "run_times": {"relaxation_and_ground_state": ["The learned potential PET-MAD, first guess at the structure, which DFT may not use (6 atoms): 12 s on 4 vCPUs (AMD EPYC).", "r²SCAN single point, 16 runs: from 5 s (6 atoms, 216 k-points, light settings) to 56 s (12 atoms, 108 k-points, spin-polarised, light settings) on 4 vCPUs, summing to 5.8 min.", "r²SCAN single point (12 atoms, 144 k-points, spin-polarised, light settings): 14 s on 16 vCPUs (Intel Xeon).", "r²SCAN relaxation, 2 runs (6 atoms): 10 s (294 k-points, 5 steps) and 26 s (648 k-points, 4 steps) on 4 vCPUs (Intel Xeon).", "r²SCAN single point with band energies (6 atoms, 384 k-points, bands at 165 k-points): 28 s on 4 vCPUs (Intel Xeon Platinum 8488C).", "r²SCAN single point with density of states (6 atoms, 128 k-points, 1,024-point k-mesh for the density of states): 17 s on 4 vCPUs (Intel Xeon 6975P-C).", "r²SCAN+SOC single point with density of states (6 atoms, 128 k-points, 1,024-point k-mesh for the density of states): 32 s on 4 vCPUs (Intel Xeon 6975P-C).", "Together these used 35 vCPU-minutes."]}}